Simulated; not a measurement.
{"formula": "V2O3F", "space_group": "Amm2", "property": "phonon spectrum", "method": {"name": "harmonic phonons by finite displacements in r²SCAN+U", "program": "The DFT code for the forces and phonopy 4.13 for the interpolation, with our own scripts for the force constants and sums", "known_error": "In our tests of r²SCAN on magnetic insulators, mostly with a U, the highest optical frequency at Γ, without any longitudinal shift, was typically 1% from the measured one and at worst 35% (17 crystals), and the entropy, which lacks the spins' part, up to 22% too low (4)."}, "notes": ["The force constants are from frozen waves at 9 distinct wavevectors, on a superlattice that is at least 9 Å across.", "The LO–TO splitting is from Born charges and ε∞ found by perturbation theory with PBEsol+U, on the crystal as relaxed in PBEsol+U, with a U of 2.4 eV on V, so the longitudinal modes and the highest frequency are less sure than the rest.", "The optical frequencies at Γ are without the shift of the longitudinal modes.", "On a superlattice under 10 Å across the displacements may be off by 5% or more, since it has few of the long waves on which they rest.", "The sums over the modes are given whether or not the crystal survives to each temperature, and leave out anharmonicity, thermal expansion and the spins' part.", "An instability between the calculated wavevectors could be missed, as could a weak one to a uniform strain.", "The Debye temperature is that of a Debye spectrum with the same mean frequency, and can lie far from the usual one, which rests on the sound waves.", "The dispersion's lines are in the reciprocal axes of the conventional cell, and run from Γ up to the wave that doubles the primitive cell. A point with * is interpolated, which is least sure for the lowest branches, and can make a real mode imaginary. At ζ = 0 the longitudinal modes have their shift for that direction. On a superlattice under 10 Å across, a low mode with * can be off by half or more, as one was in our test of HfVGe.", "Wavevectors q are in the reciprocal axes of the conventional cell.", "The remaining notes are on the crystal's structure and ground state.", "In our tests on oxides, the gap in r²SCAN with a U missed measured ones by 0.5 eV on average, and was about as often too wide as too narrow.", "r²SCAN+U can choose the wrong magnetic order, or give one to a crystal that really has none."], "caution": "The crystal's structure or ground state is in some doubt; see the notes after the results.", "structure": {"cell": {"a": 2.984, "b": 6.293, "c": 6.684}, "sites": [["V", "2a", 0, 0, 0], ["V", "2b", 0.5, 0, 0.4554], ["O", "2a", 0, 0, 0.2628], ["O", "4e", 0.5, 0.1942, 0.9601], ["F", "2a", 0, 0, 0.6617]], "relaxed_in": "r²SCAN+U (U = 1 eV on V)", "starting_structure": "a calculated one from the Alexandria database"}, "values": {"has_imaginary_modes": false, "highest_frequency_cm-1": 739, "optical_frequencies_at_gamma_cm-1": [134, 207, 293, 294, 321, 340, 396, 404, 462, 468, 469, 473, 533, 637, 730], "highest_longitudinal_frequency_at_gamma_cm-1": 737, "frequencies_at_zone_boundary_cm-1": {"q = (0, 0, 1)": [101, 114, 151, 171, 236, 270, 277, 306, 331, 356, 422, 461, 477, 477, 497, 556, 716, 726], "q = (0, 1/2, 1/2)": [127, 134, 167, 174, 228, 267, 295, 325, 336, 383, 392, 453, 467, 468, 492, 586, 701, 737], "q = (1/2, 0, 1)": [160, 178, 199, 240, 244, 270, 307, 318, 341, 391, 427, 439, 473, 478, 478, 518, 586, 666], "q = (1/2, 1/2, 1/2)": [190, 193, 217, 217, 239, 260, 293, 316, 333, 389, 429, 456, 488, 496, 520, 591, 609, 655], "q = (1/2, 0, 0)": [201, 237, 243, 250, 250, 295, 308, 328, 335, 373, 412, 418, 442, 517, 518, 540, 657, 672]}, "dispersion_cm-1": {"(ζ, 0, 0)": {"ζ = 0": [0, 0, 0, 134, 218, 293, 294, 321, 340, 396, 404, 462, 468, 473, 533, 571, 637, 730], "ζ = 1/8*": [61, 65, 124, 150, 247, 287, 291, 326, 348, 389, 394, 449, 462, 477, 531, 572, 638, 724], "ζ = 1/4": [124, 127, 187, 227, 269, 287, 288, 360, 366, 373, 374, 419, 444, 482, 529, 570, 642, 708], "ζ = 3/8*": [179, 186, 226, 250, 281, 285, 323, 323, 346, 379, 393, 419, 438, 492, 523, 558, 650, 686], "ζ = 1/2": [201, 237, 243, 250, 250, 295, 308, 328, 335, 373, 412, 418, 442, 517, 518, 540, 657, 672]}, "(0, ζ, 0)": {"ζ = 0": [0, 0, 0, 134, 207, 294, 312, 321, 340, 397, 432, 462, 468, 469, 473, 637, 663, 730], "ζ = 1/4*": [50, 63, 130, 151, 201, 294, 312, 332, 339, 383, 405, 457, 468, 472, 485, 626, 680, 729], "ζ = 1/2*": [85, 116, 184, 185, 217, 290, 307, 322, 336, 357, 385, 454, 465, 486, 492, 602, 703, 726], "ζ = 3/4*": [98, 147, 171, 181, 231, 253, 291, 309, 333, 356, 415, 459, 465, 489, 494, 569, 715, 724], "ζ = 1": [101, 114, 151, 171, 236, 270, 277, 306, 331, 356, 422, 461, 477, 477, 497, 556, 716, 726]}, "(0, 0, ζ)": {"ζ = 0": [0, 0, 0, 134, 207, 293, 303, 340, 373, 396, 404, 468, 469, 473, 479, 533, 706, 737], "ζ = 1/4*": [32, 53, 77, 151, 202, 283, 289, 339, 380, 388, 413, 467, 468, 469, 475, 536, 708, 738], "ζ = 1/2*": [68, 102, 132, 188, 188, 248, 278, 336, 356, 405, 420, 454, 464, 472, 477, 544, 711, 738], "ζ = 3/4*": [100, 123, 138, 175, 224, 253, 269, 328, 333, 378, 422, 462, 475, 477, 480, 552, 714, 731], "ζ = 1": [101, 114, 151, 171, 236, 270, 277, 306, 331, 356, 422, 461, 477, 477, 497, 556, 716, 726]}}, "density_of_states": {"bin_width_cm-1": 40, "percent_of_modes": [0, 1, 3, 4, 8, 8, 9, 8, 10, 8, 5, 11, 7, 4, 3, 2, 4, 4, 2]}, "mean_frequency_cm-1": 376, "mean_frequency_by_element_cm-1": {"V": 309, "O": 444, "F": 310}, "debye_temperature_of_the_mean_frequency_K": 722, "widest_gap_cm-1": 0, "zero_point_energy_meV_per_atom": 70.0, "vibrational_free_energy_meV_per_atom": {"50 K": 70, "100 K": 69, "200 K": 63, "298 K": 50, "600 K": -26, "1000 K": -183}, "vibrational_entropy_J_per_K_mol_atoms": {"50 K": 0.4, "100 K": 2.7, "200 K": 9.6, "298 K": 16.3, "600 K": 31.2, "1000 K": 43.3}, "isochoric_heat_capacity_J_per_K_mol_atoms": {"50 K": 1.3, "100 K": 5.9, "200 K": 14.3, "298 K": 18.8, "600 K": 23.1, "1000 K": 24.2}, "isochoric_specific_heat_at_298_K_J_per_g_K": 0.667, "mean_on_site_force_constant_N_per_m": {"V": 347, "O": 211, "F": 119}, "rms_displacement_along_one_axis_at_298_K_Å": {"V": 0.061, "O": 0.074, "F": 0.084}, "rms_displacement_along_one_axis_at_0_K_Å": {"V": 0.037, "O": 0.054, "F": 0.057}, "rms_displacement_by_axis_at_298_K_Å": {"V": {"a": 0.054, "b": 0.058, "c": 0.07}, "O": {"a": 0.067, "b": 0.069, "c": 0.085}, "F": {"a": 0.074, "b": 0.098, "c": 0.078}}}, "ground_state": {"method": "r²SCAN+U", "program": "dft", "energy_above_hull_meV_per_atom": 5, "magnetic_order": "ferromagnetic"}, "notes_on_the_results": {"notes": ["The zone's boundary is listed only where a wave doubles the cell. The softest mode there has 76% of its kinetic energy on V and 17% on O, and moves the atoms mostly along c. V moves furthest.", "The spectrum has no gap wider than 6 cm⁻¹.", "The forces are those of its calculated ferromagnetic order at 0 K.", "The remaining notes are on the crystal's structure and ground state.", "The crystal lies 5 meV per atom above another structure of this formula, one from the Materials Project in space group Imma."]}, "run_times": {"this_property": ["r²SCAN+U single point (6 atoms, 960 k-points, spin-polarised): 53 s on 4 vCPUs (Intel Xeon).", "r²SCAN+U single point, 72 runs (spin-polarised): from 17 s (6 atoms, 960 k-points) to 3.7 min (24 atoms, 240 k-points) on 16 vCPUs, summing to 1.7 h.", "PBEsol+U single point, 6 runs (6 atoms, spin-polarised): from 5 s (72 k-points, light settings) to 19 s (576 k-points) on 4 vCPUs (Intel Xeon), summing to 59 s.", "PBEsol+U search for the lowest filling of the orbitals, 2 runs (6 atoms, 54 k-points, spin-polarised, light settings): 5 to 25 s each on 4 vCPUs (Intel Xeon).", "PBEsol+U relaxation (6 atoms, 300 k-points, spin-polarised, 6 steps): 22 s on 4 vCPUs (Intel Xeon).", "PBEsol+U single point with band energies, 3 runs (6 atoms, 576 k-points, spin-polarised): from 17 s (bands at 51 k-points) to 25 s (bands at 325 k-points) on 4 vCPUs (Intel Xeon), summing to 60 s.", "PBEsol+U DFPT permittivity and Born charges with their ground state (6 atoms, 576 k-points, further k-points of its own for the field's response, spin-polarised): 51 s on 16 vCPUs (Intel Xeon).", "phonopy, phonon spectrum and thermal properties from given force constants (6 atoms): 3 s on 4 vCPUs (AMD EPYC).", "phonopy, phonon density of states from given force constants (6 atoms): 1 s on 4 vCPUs (AMD EPYC).", "phonopy, phonon dispersion from given force constants (6 atoms): 1 s on 4 vCPUs (AMD EPYC).", "Together these used 28 vCPU-hours."]}}